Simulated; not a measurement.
{"formula": "Ba2Ti11O24", "space_group": "P1", "property": "effective masses", "method": {"name": "r²SCAN without spin–orbit coupling or phonons, as the bare bands' conductivity masses, averaged over each edge's carriers at 300 K", "program": "The DFT code and BoltzTraP2 26.3.1"}, "notes": ["A carrier's mass is the harmonic mean over directions.", "The distance to the next band is the least at one k-point, among the states within 0.1 eV of the edge.", "Values are capped at 50 mₑ. A heavier mass is only rough, and the interpolation's noise can make it far too light.", "The calculated cell is nearly 3 copies of a smaller one. That folds the bands, so the next band can be the same one, brought from another wavevector.", "The remaining notes are on the crystal's structure and ground state.", "In a wide-gap oxide of Ti, V, Nb, Ta, Mo or W, the gap in r²SCAN is typically 0 to 15% below the measured edge of absorption, by our tests."], "caution": "Some of these results are doubtful; see the notes after them.", "structure": {"cell": {"a": 7.144, "b": 7.418, "c": 8.898, "alpha": 77.91, "beta": 77.63, "gamma": 84.85}, "sites": [["Ba", "1a", -0.0036, -0.0166, 0.0109], ["Ba", "1a", 0.0157, 0.0104, 0.4391], ["Ti", "1a", 0.2054, 0.5427, 0.7561], ["Ti", "1a", 0.2117, 0.541, 0.4204], ["Ti", "1a", 0.2197, 0.5194, 0.0925], ["Ti", "1a", 0.5, 0.1664, 0.9462], ["Ti", "1a", 0.4989, 0.1859, 0.6048], ["Ti", "1a", 0.5209, 0.1694, 0.2651], ["Ti", "1a", 0.5349, 0.8195, 0.4817], ["Ti", "1a", 0.5348, 0.8181, 0.8375], ["Ti", "1a", 0.8258, 0.4906, 0.3245], ["Ti", "1a", 0.8278, 0.4848, 0.004], ["Ti", "1a", 0.8415, 0.4577, 0.6691], ["O", "1a", 0.0464, 0.641, 0.931], ["O", "1a", 0.0474, 0.6461, 0.603], ["O", "1a", 0.0544, 0.6497, 0.2641], ["O", "1a", 0.3218, 0.3952, 0.5963], ["O", "1a", 0.3264, 0.395, 0.9247], ["O", "1a", 0.3398, 0.4068, 0.2626], ["O", "1a", 0.3632, 0.0905, 0.1489], ["O", "1a", 0.3655, 0.0658, 0.8159], ["O", "1a", 0.3735, 0.0702, 0.4731], ["O", "1a", 0.3507, 0.7287, 0.0121], ["O", "1a", 0.3564, 0.7392, 0.3896], ["O", "1a", 0.3777, 0.7274, 0.6969], ["O", "1a", 0.6486, 0.2859, 0.7236], ["O", "1a", 0.6595, 0.2865, 0.4011], ["O", "1a", 0.6694, 0.2695, 0.0569], ["O", "1a", 0.6514, 0.9482, 0.6178], ["O", "1a", 0.6678, 0.9567, 0.9271], ["O", "1a", 0.6882, 0.9641, 0.2993], ["O", "1a", 0.7062, 0.6075, 0.8319], ["O", "1a", 0.7131, 0.618, 0.4952], ["O", "1a", 0.7141, 0.6061, 0.1613], ["O", "1a", 0.9808, 0.3551, 0.8253], ["O", "1a", 0.9846, 0.3567, 0.1634], ["O", "1a", 0.9841, 0.3625, 0.4936]], "relaxed_in": "r²SCAN", "starting_structure": "a calculated one from the Materials Project"}, "values": {"electron_mass_mₑ": 7.8, "electron_masses_by_direction_mₑ": {"along c": 2.8, "at 20° from [110]": "over 50", "at 9° from [1−10]": "over 50"}, "electron_density_of_states_mass_mₑ": 11, "effective_density_of_conduction_states_at_300_K_per_cm3": 9.2e+20, "distance_to_the_next_conduction_band_eV": 0.03, "hole_mass_mₑ": 3.7, "hole_masses_by_direction_mₑ": {"at 9° from the normal to the ac plane": 2.1, "at 9° from a": 5.3, "at 14° from c": 7.0}, "hole_density_of_states_mass_mₑ": 4.7, "effective_density_of_valence_states_at_300_K_per_cm3": 2.5e+20, "distance_to_the_next_valence_band_eV": 0.05}, "ground_state": {"method": "r²SCAN", "program": "dft", "energy_above_hull_meV_per_atom": 29, "magnetic_order": "none"}, "notes_on_the_results": {"notes": ["Electrons: 2.81 mₑ along c, 51 at 20° from [110] and 86 at 9° from [1−10], with a harmonic mean of 7.75. Their density-of-states mass, with all bands and valleys, is 11.0 mₑ. At the edge's own wavevector, the next band lies 0.19 eV higher. Among the states within 0.1 eV of the edge, that vertical distance falls to about 0.03 eV."], "on_the_method": {"known_error": "We have no test on bands as narrow as its electrons' and holes', whose masses depend strongly on the functional, and whose real carriers often hop as small polarons."}}, "run_times": {"this_property": ["r²SCAN single point with band energies, 5 runs (37 atoms, 24 k-points): from 47 s (bands at 61 k-points) to 3.1 min (bands at 320 k-points) on 16 vCPUs (AMD EPYC), summing to 10 min.", "BoltzTraP2, band interpolation and Boltzmann transport (37 atoms, 15 bands, 546 irreducible k-points): 7 s on 4 vCPUs (AMD EPYC).", "Together these used 2.8 vCPU-hours."]}}